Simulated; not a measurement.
{"formula": "Tl2Sc2NpS6", "space_group": "C2/m", "property": "effective masses", "method": {"name": "r²SCAN+rVV10 without spin–orbit coupling or phonons, as the bare bands' conductivity masses, averaged over each edge's carriers at 300 K", "program": "The DFT code and BoltzTraP2 26.3.1", "known_error": "We have no test on magnets or on bands as narrow as its electrons', whose masses depend strongly on the functional, and whose real carriers often hop as small polarons."}, "notes": ["A carrier's mass is the harmonic mean over directions.", "The distance to the next band is the least at one k-point, among the states within 0.1 eV of the edge.", "The masses are averaged over magnetic domains.", "The moments are held in their order, which a real crystal may have lost at 300 K. Another order, even of nearly the same energy, can halve or double a heavy mass.", "In reality an actinide's 5f bands are much changed by spin–orbit coupling and by correlation, which are left out, so the figures for any edge that is made of them are only a rough guide.", "The remaining notes are on the crystal's structure and ground state.", "A partly filled 5f shell has several states in r²SCAN, and a calculation can end in one that is up to 0.1 eV per atom above the lowest, with another gap and another ranking of the magnetic orders.", "The ground state's moments on neptunium are the spins alone, without the orbital moments that spin–orbit coupling brings. The real moments on neptunium, and their order, may be quite different, or they may vanish.", "r²SCAN puts the filled 5f levels of neptunium too high and the empty ones too low, so the real gap may be much wider than r²SCAN's.", "With spin–orbit coupling a gap in r²SCAN+rVV10 is usually too narrow, so it needn't be nearer the real one than the gap without.", "r²SCAN+rVV10 can choose the wrong magnetic order, or give one to a crystal that really has none."], "caution": "Some of these results are doubtful; see the notes after them.", "values": {"electron_mass_mₑ": 4.0, "electron_masses_by_direction_mₑ": {"along a": 2.5, "along b": 3.1, "normal to the ab plane": 30}, "electron_density_of_states_mass_mₑ": 4.4, "effective_density_of_conduction_states_at_300_K_per_cm3": 2.3e+20, "distance_to_the_next_conduction_band_of_its_spin_eV": 0.01, "hole_mass_mₑ": 2.8, "hole_masses_by_direction_mₑ": {"at 9° from the normal to the ab plane": 1.8, "at 9° from a": 3.1, "along b": 5.6}, "hole_density_of_states_mass_mₑ": 3.7, "effective_density_of_valence_states_at_300_K_per_cm3": 1.8e+20, "distance_to_the_next_valence_band_of_its_spin_eV": 0.01}, "structure": {"cell": {"a": 6.597, "b": 11.482, "c": 7.794, "beta": 106.4}, "sites": [["Tl", "4g", 0, 0.1656, 0], ["Sc", "4h", 0, 0.333, 0.5], ["Np", "2c", 0, 0, 0.5], ["S", "4i", 0.2795, 0, 0.3083], ["S", "8j", 0.234, 0.1717, 0.6913]], "relaxed_in": "r²SCAN+rVV10", "starting_structure": "a calculated one from the Alexandria database"}, "ground_state": {"method": "r²SCAN+rVV10", "program": "dft", "energy_above_hull_meV_per_atom": 22, "magnetic_order": "antiferromagnetic", "kind_of_order_is_decided_in_this_method": false}, "notes_on_the_results": {"notes": ["HSE06 puts a band edge in another valley, so the masses may differ from these.", "The magnetic cell is twice as large as the crystal's primitive cell. That folds the bands, so the next band can be the same one, brought from another wavevector.", "The remaining notes are on the crystal's structure and ground state.", "The magnetic order is undecided, since the orders that were compared may have ended in different structures or states."]}, "run_times": {"this_property": ["r²SCAN+rVV10 single point with band energies, 6 runs (22 atoms, 90 k-points, spin-polarised): from 1.9 min (bands at 60 k-points) to 8.6 min (bands at 320 k-points) on 16 vCPUs, summing to 28 min.", "BoltzTraP2, band interpolation and Boltzmann transport (22 atoms, 18 bands, 624 irreducible k-points): 51 s on 4 vCPUs (AMD EPYC).", "Together these used 7.5 vCPU-hours."]}}